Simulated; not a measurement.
{"series": "Ions by the loss of CO from RuFₙ(CO)4, in the gas", "what_changes": "the number of F ligands, n", "about": "These values are gathered from the members' own records, and the series may have further members that aren't given here. A pair of members is compared in the methods that have both. The methods disagree on it if two put it in opposite orders, each by more than any stated margin, and it's otherwise too close to tell if one is within that margin. Signs are counted likewise. A percentage is null where the mean size is within the margin. Agreement between methods doesn't show that they're right.", "quantities": [{"quantity": "the threshold at 0 K of dissociative ionisation, in eV", "methods_and_checks": ["A threshold is the least energy that an electron has to bring for the parts at rest, with no barrier or resonance calculated, and a negative one means that the step gives out energy. Single points in PySCF, in a triple-zeta basis with diffuse functions (quadruple zeta for CCSD(T)), on ωB97X-D3(BJ) structures, with a shared spin–orbit shift and, unless the value is vertical, zero-point energy. A member may never have been made. Each ion has the lowest form that any start reached. Other isomers weren't searched for, and may lie lower. The check that follows covers only the members that are marked as within it. On 16 measured thresholds of dissociative ionisation (of halomethanes, three hydrides and three carbonyls), ωB97M-V is off by a mean of 0.25 eV (2.1%), which passes the limit of 3% that was set beforehand, as do its trends."], "members": [{"member": "e⁻ + Ru(CO)4 → Ru(CO)3⁺ + CO + 2 e⁻", "note": "ωB97M-V is 0.44 eV from CCSD(T) for this value, so the main value is unsure. CCSD(T) is unsure, since its triples move it by 0.66 eV for this value.", "ωB97M-V": 8.77, "PBE0-D3(BJ)": 9.29, "r²SCAN-D4": 9.58, "B2GP-PLYP-D3(BJ)": 9.61, "CCSD(T)": 9.2}, {"member": "e⁻ + RuF(CO)4 → RuF(CO)3⁺ + CO + 2 e⁻", "ωB97M-V": 8.9, "PBE0-D3(BJ)": 9.16, "r²SCAN-D4": 9.27, "B2GP-PLYP-D3(BJ)": 9.25}], "agreement": {"margin": 0.05, "all methods": {"on_each_member's_sign": {"agree": 2, "disagree": 0}, "on_each_pair's_order": {"agree": 0, "disagree": 1}}, "PBE0-D3(BJ) against ωB97M-V": {"on_each_member's_sign": {"agree": 2, "disagree": 0}, "on_each_pair's_order": {"agree": 0, "disagree": 1}, "mean_difference": 0.39, "mean_absolute_difference_as_percent_of_the_mean_size": 4.4, "mean_absolute_difference_in_changes_between_members_as_percent_of_their_mean_size": 200.0}, "r²SCAN-D4 against ωB97M-V": {"on_each_member's_sign": {"agree": 2, "disagree": 0}, "on_each_pair's_order": {"agree": 0, "disagree": 1}, "mean_difference": 0.59, "mean_absolute_difference_as_percent_of_the_mean_size": 6.7, "mean_absolute_difference_in_changes_between_members_as_percent_of_their_mean_size": 338.5}, "B2GP-PLYP-D3(BJ) against ωB97M-V": {"on_each_member's_sign": {"agree": 2, "disagree": 0}, "on_each_pair's_order": {"agree": 0, "disagree": 1}, "mean_difference": 0.595, "mean_absolute_difference_as_percent_of_the_mean_size": 6.7, "mean_absolute_difference_in_changes_between_members_as_percent_of_their_mean_size": 376.9}}}, {"quantity": "the threshold at 0 K of dissociative attachment, with the electron on what remains, in eV", "methods_and_checks": ["A threshold is the least energy that an electron has to bring for the parts at rest, with no barrier or resonance calculated, and a negative one means that the step gives out energy. Single points in PySCF, in a triple-zeta basis with diffuse functions (quadruple zeta for CCSD(T)), on ωB97X-D3(BJ) structures, with a shared spin–orbit shift and, unless the value is vertical, zero-point energy. A member may never have been made. Each ion has the lowest form that any start reached. Other isomers weren't searched for, and may lie lower. Thresholds of attachment aren't checked against measurements."], "members": [{"member": "e⁻ + Ru(CO)4 → Ru(CO)3⁻ + CO", "ωB97M-V": 0.03, "PBE0-D3(BJ)": 0.01, "r²SCAN-D4": -0.11, "B2GP-PLYP-D3(BJ)": -0.17, "CCSD(T)": -0.12}, {"member": "e⁻ + RuF(CO)4 → RuF(CO)3⁻ + CO", "ωB97M-V": -1.58, "PBE0-D3(BJ)": -1.58, "r²SCAN-D4": -1.64, "B2GP-PLYP-D3(BJ)": -2.03}], "agreement": {"margin": 0.05, "all methods": {"on_each_member's_sign": {"agree": 1, "disagree": 0, "too_close_to_tell": 1}, "on_each_pair's_order": {"agree": 1, "disagree": 0}}, "PBE0-D3(BJ) against ωB97M-V": {"on_each_member's_sign": {"agree": 1, "disagree": 0, "too_close_to_tell": 1}, "on_each_pair's_order": {"agree": 1, "disagree": 0}, "mean_difference": -0.01, "mean_absolute_difference_as_percent_of_the_mean_size": 1.2, "mean_absolute_difference_in_changes_between_members_as_percent_of_their_mean_size": 1.2}, "r²SCAN-D4 against ωB97M-V": {"on_each_member's_sign": {"agree": 1, "disagree": 0, "too_close_to_tell": 1}, "on_each_pair's_order": {"agree": 1, "disagree": 0}, "mean_difference": -0.1, "mean_absolute_difference_as_percent_of_the_mean_size": 12.4, "mean_absolute_difference_in_changes_between_members_as_percent_of_their_mean_size": 5.0}, "B2GP-PLYP-D3(BJ) against ωB97M-V": {"on_each_member's_sign": {"agree": 1, "disagree": 0, "too_close_to_tell": 1}, "on_each_pair's_order": {"agree": 1, "disagree": 0}, "mean_difference": -0.325, "mean_absolute_difference_as_percent_of_the_mean_size": 40.4, "mean_absolute_difference_in_changes_between_members_as_percent_of_their_mean_size": 15.5}}}]}